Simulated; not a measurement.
{"formula": "Cs2La2HfSe6", "space_group": "C2/m", "property": "electric field gradients and quadrupole couplings", "method": {"name": "r²SCAN+rVV10", "program": "dft", "known_error": "In our tests on 74 crystals, 83 quadrupole couplings of various elements lay typically 10% from the measured ones, and within 25% four times in five, though small ones can be far off."}, "notes": ["The gradients are for atoms at rest. Vzz is the tensor's principal value of largest size. A coupling is the size of eQVzz/h, for the isotope's tabulated quadrupole moment Q (Stone, IAEA, INDC(NDS)-0833, 2021). A site's number counts its element's sites in the structure's order.", "Spin–orbit coupling is left out, which can move the gradients at and beside Hf. In our tests it moved some heavy elements' by next to nothing, and Bi's in Bi₂Se₃ by over half.", "The remaining notes are on the crystal's structure and ground state.", "The gap in r²SCAN+rVV10 is typically 20 to 30% too narrow, by our tests.", "With spin–orbit coupling a gap in r²SCAN+rVV10 is usually too narrow, so it needn't be nearer the real one than the gap without."], "caution": "Some of these results are doubtful; see the notes after them.", "values": {"sites": {"Cs": {"Vzz_1e21_V_per_m2": -10.3, "asymmetry": 0.23, "isotope": "133Cs", "quadrupole_coupling_size_MHz": 0.858, "highest_NQR_line_MHz": 0.183}, "La": {"Vzz_1e21_V_per_m2": 5.25, "asymmetry": 0.02, "Vzz_axis": "at 61° to its shortest bond (to Se)", "isotope": "139La", "quadrupole_coupling_size_MHz": 26.1, "highest_NQR_line_MHz": 5.6}, "Hf": {"Vzz_1e21_V_per_m2": 1.8, "asymmetry": 0.84, "isotope": "177Hf", "quadrupole_coupling_size_MHz": 147, "highest_NQR_line_MHz": 29.0}, "Se1": {"Vzz_1e21_V_per_m2": 4.52, "asymmetry": 0.19}, "Se2": {"Vzz_1e21_V_per_m2": 4.93, "asymmetry": 0.17}}}, "structure": {"cell": {"a": 7.378, "b": 12.624, "c": 8.801, "beta": 106.96}, "sites": [["Cs", "4g", 0, 0.1737, 0], ["La", "4h", 0, 0.3335, 0.5], ["Hf", "2c", 0, 0, 0.5], ["Se", "4i", 0.2361, 0, 0.3159], ["Se", "8j", 0.217, 0.1512, 0.6854]], "relaxed_in": "r²SCAN+rVV10", "starting_structure": "a calculated one from the Alexandria database"}, "ground_state": {"method": "r²SCAN+rVV10", "program": "dft", "energy_above_hull_meV_per_atom": 39, "magnetic_order": "none"}, "notes_on_the_results": {"notes": ["Where the asymmetry is near 1, Vzz's sign and axis say little."]}, "run_times": {"this_property": ["r²SCAN+rVV10 single point with electric field gradients (11 atoms, 100 k-points): 19 s on 16 vCPUs (Intel Xeon)."]}}